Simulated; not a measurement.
{"formula": "C14H10N2", "space_group": "P2_1/c", "property": "Bader charges", "method": {"name": "r²SCAN+rVV10, with Bader's analysis of the density", "program": "our DFT code", "known_error": "In our tests on over 100 crystals, our DFT code's and VASP's mean charges of an element differed by 0.01 e in the median, and by about 0.3 e at most, in perchlorates, where our DFT code's match a calculation with all the electrons."}, "notes": ["Sites are numbered by element in the order of the structure's list, and are given only where an element's atoms differ by 0.05 e or more.", "A Bader charge is not an oxidation state: in a salt it's usually smaller, and in an alloy it also counts how the atoms share the space.", "Our own script averages the atoms' charges, and gives any maximum of the density on a bond between two like atoms of a non-metal or metalloid to those atoms.", "The remaining notes are on the crystal's structure and ground state.", "In a crystal of molecules, the gap in r²SCAN+rVV10 was typically 35 to 45% narrower than by G₀W₀ in our tests."], "structure": {"cell": {"a": 10.517, "b": 5.505, "c": 8.071, "beta": 98.69}, "sites": [["C", "4e", 0.0086, 0.1054, 0.0479], ["C", "4e", 0.1326, 0.0988, 0.1462], ["C", "4e", 0.1874, 0.6264, 0.602], ["C", "4e", 0.2051, 0.2514, 0.263], ["C", "4e", 0.3112, 0.6946, 0.672], ["C", "4e", 0.3278, 0.1803, 0.3339], ["C", "4e", 0.3801, 0.5404, 0.7886], ["H", "4e", 0.1192, 0.598, 0.9266], ["H", "4e", 0.1664, 0.0762, 0.796], ["H", "4e", 0.3514, 0.6353, 0.1373], ["H", "4e", 0.384, 0.2015, 0.9247], ["H", "4e", 0.4761, 0.5937, 0.8453], ["N", "4e", 0.1, 0.7485, 0.487]], "relaxed_in": "r²SCAN+rVV10", "starting_structure": "a measured one from the Crystallography Open Database"}, "values": {"mean_charges_e": {"C": 0.09, "H": 0.14, "N": -1.33}, "charges_of_unlike_sites_e": {"C1": 0.41, "C2": -0.02, "C3": 0.4, "C4": -0.04, "C5": -0.01, "C6": -0.05, "C7": -0.05, "H1": 0.47, "H2": 0.07, "H3": 0.07, "H4": 0.05, "H5": 0.04}, "mean_basin_volumes_Å3": {"C": 10.3, "H": 5.7, "N": 14.2}}, "ground_state": {"method": "r²SCAN+rVV10", "program": "our DFT code", "energy_above_hull_meV_per_atom": 171, "magnetic_order": "none"}, "notes_on_the_results": {"notes": ["The remaining notes are on the crystal's structure and ground state.", "Its volume ends 7% smaller than in the measured structure from which it began. The calculation leaves out thermal and zero-point expansion."]}, "run_times": {"this_property": ["Our DFT code, r²SCAN+rVV10 single point with Bader charges (52 atoms, 90 k-points): 30 s on 16 vCPUs (Intel Xeon)."]}}